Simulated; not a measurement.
{"formula": "YScRh2", "space_group": "P4/mmm", "property": "electric field gradients and quadrupole couplings", "method": {"name": "r²SCAN", "program": "dft", "known_error": "In our tests on 74 crystals, 83 quadrupole couplings of various elements lay typically 10% from the measured ones, and within 25% four times in five, though small ones can be far off."}, "notes": ["The gradients are for atoms at rest. Vzz is the tensor's principal value of largest size. A coupling is the size of eQVzz/h, for the isotope's tabulated quadrupole moment Q (Stone, IAEA, INDC(NDS)-0833, 2021)."], "caution": "Some of these results are doubtful; see the notes after them.", "values": {"sites": {"Y": {"Vzz_1e21_V_per_m2": -2.78, "asymmetry": 0.0}, "Sc": {"Vzz_1e21_V_per_m2": 0.07, "asymmetry": 0.0, "Vzz_axis": "along c", "isotope": "45Sc", "quadrupole_coupling_size_MHz": 0.346, "highest_NQR_line_MHz": 0.074}, "Rh": {"Vzz_1e21_V_per_m2": 0.98, "asymmetry": 0.0}}}, "structure": {"cell": {"a": 3.295, "c": 6.708}, "sites": [["Y", "1a", 0, 0, 0], ["Sc", "1b", 0, 0, 0.5], ["Rh", "2h", 0.5, 0.5, 0.2689]], "relaxed_in": "r²SCAN", "starting_structure": "a calculated one from the Alexandria database"}, "ground_state": {"method": "r²SCAN", "program": "dft", "energy_above_hull_meV_per_atom": 27, "magnetic_order": "none"}, "notes_on_the_results": {"notes": ["At Sc, a coarser mesh of k-points changes the gradient by 25%.", "At Y and Rh, a coarser mesh of k-points may change the gradient by up to a quarter, or by 0.04 × 10²¹ V/m² where it is small."]}, "run_times": {"this_property": ["r²SCAN single point with electric field gradients (4 atoms, 13,750 k-points): 15 s on 16 vCPUs (AMD EPYC).", "r²SCAN single point with electric field gradients (4 atoms, 5,292 k-points): 25 s on 4 vCPUs (AMD EPYC).", "Together these used 5.7 vCPU-minutes."]}}